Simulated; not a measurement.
{"material": "Ir₂Si on O-terminated diamond(111)", "family": "contacts to diamond", "design": {"semiconductor": "diamond", "face": "(111)", "contact": "Ir2Si", "termination": "O"}, "name": "Ir₂Si on O-terminated diamond(111)", "semiconductor": "diamond", "semiconductor_face": "(111)", "contact": "Ir2Si", "contact_structure": "Co₂Si type", "contact_space_group": "Pnma", "spin": "none, so any magnetic order is left out", "terminating_element": "O", "segregated_element": null, "method": "Periodic cells of alternating semiconductor and contact, each with two interfaces and its own orientation of the contact, which takes the strain. The learned potential PET-MAD chose each cell's endings and arrangement. Our DFT code then relaxed all but the semiconductor's middle in r²SCAN (PAW, 480 eV). A barrier joins r²SCAN's Fermi level to the bulk's HSE06 band edges through the electrostatic potential in that middle, with spin–orbit coupling in the valence edge. It and the interface energy are means of the cell's two interfaces. The interface energy is against the bulk semiconductor and the strained contact, whose strain energy is the learned potential's, at the chemical potentials given, which are in the middle of any range that is left free, and against the pure element for any added atoms. That with no reservoir has each cell at the potentials that favour it least, of those that the two crystals allow. A relaxation has settled once its forces are under 0.12 eV/Å and the next step promises under 0.03 eV, or once they are under 0.35 eV/Å and two steps have gained under 0.03 eV.", "check_against_measurements": {"summary": "This method failed its comparison with measurements on such contacts. Against published hole barriers of 38 contacts on bare or terminated diamond, it was 0.62 eV off (root mean square), and 0.31 eV too high on average. The difference between two contacts or terminations was 0.66 eV off, which ties with the 0.67 eV of predicting none. Compounds and interface energies are unchecked. That comparison came before terminated faces were made to keep their order, and a rerun of most of those cases was no better. The calculated gap is 5.30 eV, against a measured 5.47 (as quoted by Baumann and Nemanich, Journal of Applied Physics 83, 2072, 1998). So these values are this method's, and aren't known to be a real contact's.", "properties": {}}, "notes": ["the interface energy includes the added atoms' binding, against their own gas or crystal, so it can be negative", "every interface is clean and at 0 K; the search lets the outer 3 to 4 Å of each crystal mix, which for a reactive metal can take up most or all of the contact, as that may be only 11 Å thick", "the search is short and can miss the lowest arrangement, and the barriers have no image lowering or band bending", "the k-mesh is shifted to leave out the zone's centre, so states at a band's very edge aren't sampled; a negative barrier means that the Fermi level lies in the band, and its size is rough", "VASP supplied the band edges' small steps from the k-mesh to the true extrema, and the spin–orbit shift", "each face has one terminating atom for each of its outer atoms, and the search favoured arrangements that keep that layer on it under the contact"], "electron_barrier_eV": 3.47, "hole_barrier_eV": 1.82, "hse06_band_gap_eV": 5.3, "interface_energy_J_per_m2": -2.88, "interface_energy_with_no_reservoir_J_per_m2": -2.54, "values_are": "means over the cells", "cells_without_a_result": 0, "barrier_standard_error_eV": 0.61, "barrier_standard_error_is": "from these cells' scatter", "chemical_potentials_against_the_elements_eV": {"C": 0.0, "Ir": -0.37, "Si": -0.74}, "cells": [{"contact_face": "(011)", "contact_strains_percent": [0.9, -4.7], "area_angstrom2": 43.9, "formula": "C144Ir26O16Si16", "electron_barrier_eV": 2.86, "hole_barrier_eV": 2.44, "interface_energy_J_per_m2": -2.97, "rough_electron_barriers_at_the_semiconductors_upper_and_lower_faces_from_the_field_in_its_middle_eV": [2.93, 2.79], "k_mesh": [6, 4, 1], "largest_force_eV_per_angstrom": 0.242, "relaxation_settled": true, "thickest_mixed_layer_angstrom": 0.0, "contact_atoms": 42, "contact_atoms_over_3.6_angstrom_from_the_semiconductors": 33, "structure_from_the_learned_potential": {"lattice_angstrom": [[5.035, 0.0, 0.0], [0.0, 8.722, 0.0], [-0.729, -0.808, 34.162]], "species": ["Ir", "Ir", "Ir", "Ir", "Ir", "Ir", "Si", "Ir", "Si", "Si", "Si", "O", "O", "O", "O", "O", "O", "O", "O", "C", "C", "C", "C", "C", "C", "C", "C", "C", "C", "C", "C", "C", "C", "C", "C", "C", "C", "C", "C", "C", "C", "C", "C", "C", "C", "C", "C", "C", "C", "C", "C", "C", "C", "C", "C", "C", "C", "C", "C", "C", "C", "C", "C", "C", "C", "C", "C", "C", "C", "C", "C", "C", "C", "C", "C", "C", "C", "C", "C", "C", "C", "C", "C", "C", "C", "C", "C", "C", "C", "C", "C", "C", "C", "C", "C", "C", "C", "C", "C", "C", "C", "C", "C", "C", "C", "C", "C", "C", "C", "C", "C", "C", "C", "C", "C", "C", "C", "C", "C", "C", "C", "C", "C", "C", "C", "C", "C", "C", "C", "C", "C", "C", "C", "C", "C", "C", "C", "C", "C", "C", "C", "C", "C", "C", "C", "C", "C", "C", "C", "C", "C", "C", "C", "C", "C", "C", "C", "C", "C", "C", "C", "C", "C", "O", "O", "O", "O", "O", "O", "O", "O", "Si", "Si", "Si", "Si", "Ir", "Ir", "Ir", "Ir", "Ir", "Ir", "Ir", "Ir", "Ir", "Si", "Si", "Si", "Si", "Ir", "Ir", "Ir", "Ir", "Ir", "Ir", "Ir", "Ir", "Si", "Si", "Si", "Si", "Ir", "Ir"], "cartesian_positions_angstrom": [[4.149, 5.014, -13.604], [1.648, 4.38, -13.118], [1.736, 0.68, -13.136], [4.284, 8.754, -12.762], [2.419, 6.83, -12.455], [3.508, 2.58, -12.469], [0.094, 6.855, -11.571], [4.967, 4.47, -11.25], [-0.022, 1.46, -10.949], [2.586, 8.621, -10.881], [2.499, 4.301, -10.832], [1.275, 0.744, -9.959], [5.031, 7.29, -9.942], [3.778, 0.745, -9.883], [2.494, 2.912, -9.896], [0.005, 2.826, -9.872], [2.52, 7.328, -9.846], [1.321, 5.13, -9.855], [3.653, 5.134, -9.835], [5.033, 7.261, -8.544], [2.51, 2.916, -8.486], [1.262, 0.725, -8.472], [-0.003, 2.896, -8.455], [2.519, 7.285, -8.46], [3.773, 0.729, -8.442], [1.253, 5.078, -8.441], [3.759, 5.077, -8.436], [2.514, 1.459, -7.971], [1.25, 7.993, -7.973], [-0.001, 1.448, -7.961], [5.027, 5.816, -7.975], [3.781, 7.994, -7.962], [3.766, 3.626, -7.952], [1.254, 3.627, -7.944], [2.51, 5.818, -7.936], [2.513, 1.453, -6.422], [3.775, 3.633, -6.415], [1.249, 7.991, -6.424], [5.034, 5.816, -6.422], [0.001, 1.445, -6.415], [1.257, 3.633, -6.41], [3.78, 7.986, -6.423], [2.514, 5.817, -6.408], [2.515, -0.004, -5.915], [3.776, 2.183, -5.911], [2.514, 4.359, -5.897], [-0.002, 4.358, -5.902], [1.254, 2.181, -5.902], [-0.004, -0.006, -5.898], [1.256, 6.539, -5.9], [3.778, 6.537, -5.901], [2.518, 8.719, -4.368], [3.772, 2.176, -4.368], [1.256, 2.175, -4.361], [2.519, 4.363, -4.359], [5.036, 4.364, -4.364], [0.002, 8.72, -4.358], [3.776, 6.542, -4.363], [1.254, 6.541, -4.358], [3.777, 5.09, -3.851], [1.259, 5.085, -3.846], [-0.005, 7.268, -3.846], [3.778, 0.724, -3.851], [2.519, 7.266, -3.848], [1.26, 0.725, -3.85], [-0.003, 2.907, -3.85], [2.513, 2.906, -3.852], [3.777, 5.088, -2.313], [1.259, 5.088, -2.313], [0.0, 7.268, -2.313], [3.777, 0.727, -2.313], [2.518, 7.268, -2.313], [1.259, 0.727, -2.313], [0.0, 2.907, -2.313], [2.518, 2.907, -2.313], [0.0, 5.814, -1.799], [2.518, 5.814, -1.799], [1.259, 7.995, -1.799], [0.0, 1.454, -1.799], [3.777, 7.995, -1.799], [2.518, 1.454, -1.799], [1.259, 3.634, -1.799], [3.777, 3.634, -1.799], [0.0, 5.814, -0.257], [2.518, 5.814, -0.257], [1.259, 7.995, -0.257], [0.0, 1.454, -0.257], [3.777, 7.995, -0.257], [2.518, 1.454, -0.257], [1.259, 3.634, -0.257], [3.777, 3.634, -0.257], [1.259, 6.541, 0.257], [3.777, 6.541, 0.257], [2.518, 8.722, 0.257], [1.259, 2.18, 0.257], [0.0, 0.0, 0.257], [3.777, 2.18, 0.257], [2.518, 4.361, 0.257], [0.0, 4.361, 0.257], [1.259, 6.541, 1.799], [3.777, 6.541, 1.799], [2.518, 8.722, 1.799], [1.259, 2.18, 1.799], [0.0, 0.0, 1.799], [3.777, 2.18, 1.799], [2.518, 4.361, 1.799], [0.0, 4.361, 1.799], [2.518, 7.268, 2.313], [0.0, 7.268, 2.313], [3.777, 0.727, 2.313], [2.518, 2.907, 2.313], [1.259, 0.727, 2.313], [0.0, 2.907, 2.313], [3.777, 5.088, 2.313], [1.259, 5.088, 2.313], [2.521, 7.271, 3.85], [0.001, 7.273, 3.85], [3.777, 0.731, 3.847], [2.518, 2.911, 3.848], [1.263, 0.732, 3.849], [-0.002, 2.913, 3.85], [3.778, 5.087, 3.852], [1.258, 5.09, 3.849], [2.517, 5.817, 4.364], [1.261, 7.996, 4.362], [3.779, 7.998, 4.363], [5.037, 1.457, 4.356], [2.52, 1.458, 4.357], [1.259, 3.636, 4.359], [3.776, 3.635, 4.366], [0.002, 5.819, 4.364], [2.517, 1.453, 5.892], [3.779, 8.001, 5.903], [5.036, 1.455, 5.893], [2.519, 5.816, 5.907], [1.261, 7.997, 5.906], [1.256, 3.639, 5.904], [0.004, 5.817, 5.907], [3.778, 3.638, 5.912], [5.037, 0.006, 6.412], [2.518, 8.722, 6.411], [0.002, 4.37, 6.425], [1.26, 2.182, 6.407], [3.78, 6.544, 6.417], [3.774, 2.176, 6.409], [2.516, 4.365, 6.424], [1.263, 6.54, 6.429], [2.518, 8.729, 7.945], [1.26, 2.185, 7.938], [5.041, 0.004, 7.95], [3.785, 6.548, 7.955], [3.777, 2.182, 7.943], [0.008, 4.368, 7.971], [2.524, 4.358, 7.978], [1.267, 6.546, 7.988], [3.776, 0.728, 8.44], [3.784, 5.092, 8.47], [2.534, 7.274, 8.464], [2.519, 2.899, 8.465], [1.259, 0.737, 8.469], [-0.001, 2.912, 8.452], [1.27, 5.086, 8.496], [0.007, 7.283, 8.476], [1.227, 0.718, 9.866], [4.995, 2.894, 9.84], [2.58, 7.234, 9.888], [2.518, 2.931, 9.865], [0.02, 7.298, 9.869], [3.728, 0.751, 9.894], [3.805, 5.07, 9.929], [1.257, 5.043, 9.988], [2.253, 1.604, 10.781], [3.862, 8.001, 10.779], [5.019, 4.126, 10.911], [2.557, 5.477, 11.156], [1.791, 7.341, 12.392], [0.614, 2.333, 12.509], [4.301, 6.744, 12.734], [3.63, 4.08, 12.81], [3.088, 0.922, 12.799], [1.118, 4.861, 13.184], [0.622, 8.927, 14.062], [2.517, 6.782, 14.829], [1.94, 2.615, 14.692], [4.988, 6.524, 14.987], [4.354, 2.155, 14.766], [1.895, 8.794, 16.073], [2.473, 4.573, 15.852], [4.225, 8.613, 16.307], [5.103, 4.276, 15.953], [1.008, 6.72, 17.125], [3.376, 2.402, 17.022], [3.522, 6.132, 17.318], [0.867, 1.788, 17.328], [2.538, 8.534, 18.532], [1.785, 4.25, 18.335], [4.989, 8.4, 18.622], [4.45, 4.038, 18.416], [1.822, 1.939, 19.518], [2.498, 6.335, 19.543], [4.371, 1.729, 19.597], [5.03, 6.213, 19.627]]}, "structure_relaxed_in_r2scan": {"lattice_angstrom": [[5.035, 0.0, 0.0], [0.0, 8.722, 0.0], [-0.711, -0.949, 34.25]], "species": ["Ir", "Ir", "Ir", "Ir", "Ir", "Ir", "Si", "Ir", "Si", "Si", "Si", "O", "O", "O", "O", "O", "O", "O", "O", "C", "C", "C", "C", "C", "C", "C", "C", "C", "C", "C", "C", "C", "C", "C", "C", "C", "C", "C", "C", "C", "C", "C", "C", "C", "C", "C", "C", "C", "C", "C", "C", "C", "C", "C", "C", "C", "C", "C", "C", "C", "C", "C", "C", "C", "C", "C", "C", "C", "C", "C", "C", "C", "C", "C", "C", "C", "C", "C", "C", "C", "C", "C", "C", "C", "C", "C", "C", "C", "C", "C", "C", "C", "C", "C", "C", "C", "C", "C", "C", "C", "C", "C", "C", "C", "C", "C", "C", "C", "C", "C", "C", "C", "C", "C", "C", "C", "C", "C", "C", "C", "C", "C", "C", "C", "C", "C", "C", "C", "C", "C", "C", "C", "C", "C", "C", "C", "C", "C", "C", "C", "C", "C", "C", "C", "C", "C", "C", "C", "C", "C", "C", "C", "C", "C", "C", "C", "C", "C", "C", "C", "C", "C", "C", "O", "O", "O", "O", "O", "O", "O", "O", "Si", "Si", "Si", "Si", "Ir", "Ir", "Ir", "Ir", "Ir", "Ir", "Ir", "Ir", "Ir", "Si", "Si", "Si", "Si", "Ir", "Ir", "Ir", "Ir", "Ir", "Ir", "Ir", "Ir", "Si", "Si", "Si", "Si", "Ir", "Ir"], "cartesian_positions_angstrom": [[4.163, 5.193, -13.578], [1.659, 4.421, -13.104], [1.619, 0.864, -12.869], [4.162, 8.776, -12.841], [2.316, 6.888, -12.466], [3.54, 2.649, -12.506], [0.056, 6.911, -11.621], [4.963, 4.55, -11.253], [0.081, 1.486, -11.027], [2.575, 8.677, -10.879], [2.505, 4.264, -10.845], [1.271, 0.729, -9.905], [5.039, 7.285, -9.946], [3.803, 0.76, -9.91], [2.502, 2.91, -9.864], [0.039, 2.836, -9.892], [2.54, 7.346, -9.86], [1.327, 5.115, -9.86], [3.631, 5.126, -9.835], [5.041, 7.257, -8.563], [2.513, 2.917, -8.478], [1.263, 0.724, -8.467], [0.01, 2.894, -8.479], [2.526, 7.287, -8.482], [3.785, 0.73, -8.471], [1.259, 5.081, -8.462], [3.758, 5.079, -8.452], [2.522, 1.458, -7.97], [1.258, 7.992, -7.98], [0.007, 1.451, -7.966], [5.03, 5.813, -7.992], [3.788, 7.994, -7.979], [3.776, 3.626, -7.961], [1.258, 3.631, -7.95], [2.513, 5.821, -7.949], [2.522, 1.456, -6.423], [3.78, 3.632, -6.421], [1.253, 7.99, -6.433], [5.035, 5.816, -6.435], [0.0, 1.449, -6.42], [1.257, 3.63, -6.415], [3.786, 7.996, -6.432], [2.517, 5.822, -6.418], [2.517, -0.002, -5.919], [3.781, 2.182, -5.904], [2.517, 4.363, -5.908], [0.001, 4.362, -5.908], [1.258, 2.177, -5.905], [0.004, -0.004, -5.909], [1.256, 6.54, -5.912], [3.781, 6.544, -5.913], [2.52, 8.716, -4.373], [3.777, 2.178, -4.364], [1.26, 2.18, -4.364], [2.519, 4.359, -4.367], [5.036, 4.364, -4.369], [0.003, 8.723, -4.369], [3.778, 6.54, -4.37], [1.251, 6.539, -4.371], [3.777, 5.086, -3.853], [1.259, 5.086, -3.854], [-0.001, 7.271, -3.854], [3.777, 0.724, -3.855], [2.514, 7.263, -3.857], [1.263, 0.725, -3.855], [-0.0, 2.91, -3.855], [2.52, 2.906, -3.851], [3.777, 5.088, -2.313], [1.259, 5.088, -2.313], [0.0, 7.268, -2.313], [3.777, 0.727, -2.313], [2.518, 7.268, -2.313], [1.259, 0.727, -2.313], [0.0, 2.907, -2.313], [2.518, 2.907, -2.313], [0.0, 5.814, -1.799], [2.518, 5.814, -1.799], [1.259, 7.995, -1.799], [0.0, 1.454, -1.799], [3.777, 7.995, -1.799], [2.518, 1.454, -1.799], [1.259, 3.634, -1.799], [3.777, 3.634, -1.799], [0.0, 5.814, -0.257], [2.518, 5.814, -0.257], [1.259, 7.995, -0.257], [0.0, 1.454, -0.257], [3.777, 7.995, -0.257], [2.518, 1.454, -0.257], [1.259, 3.634, -0.257], [3.777, 3.634, -0.257], [1.259, 6.541, 0.257], [3.777, 6.541, 0.257], [2.518, 8.722, 0.257], [1.259, 2.18, 0.257], [0.0, 0.0, 0.257], [3.777, 2.18, 0.257], [2.518, 4.361, 0.257], [0.0, 4.361, 0.257], [1.259, 6.541, 1.799], [3.777, 6.541, 1.799], [2.518, 8.722, 1.799], [1.259, 2.18, 1.799], [0.0, 0.0, 1.799], [3.777, 2.18, 1.799], [2.518, 4.361, 1.799], [0.0, 4.361, 1.799], [2.518, 7.268, 2.313], [0.0, 7.268, 2.313], [3.777, 0.727, 2.313], [2.518, 2.907, 2.313], [1.259, 0.727, 2.313], [0.0, 2.907, 2.313], [3.777, 5.088, 2.313], [1.259, 5.088, 2.313], [2.515, 7.269, 3.854], [-0.001, 7.265, 3.854], [3.776, 0.73, 3.852], [2.52, 2.912, 3.857], [1.26, 0.731, 3.853], [0.001, 2.904, 3.856], [3.776, 5.088, 3.855], [1.263, 5.086, 3.852], [2.518, 5.815, 4.37], [1.256, 7.997, 4.365], [3.776, 7.996, 4.363], [5.035, 1.452, 4.37], [2.518, 1.457, 4.368], [1.258, 3.635, 4.373], [3.781, 3.636, 4.372], [0.004, 5.809, 4.365], [2.518, 1.452, 5.908], [3.777, 7.995, 5.902], [5.033, 1.454, 5.908], [2.518, 5.816, 5.913], [1.257, 7.994, 5.907], [1.257, 3.634, 5.917], [0.003, 5.818, 5.905], [3.777, 3.633, 5.918], [5.034, 0.003, 6.42], [2.516, 8.718, 6.42], [0.001, 4.37, 6.426], [1.258, 2.178, 6.422], [3.781, 6.539, 6.417], [3.776, 2.177, 6.428], [2.518, 4.362, 6.43], [1.26, 6.54, 6.431], [2.516, 8.721, 7.959], [1.255, 2.182, 7.958], [5.036, 0.01, 7.96], [3.782, 6.539, 7.952], [3.774, 2.179, 7.97], [0.002, 4.364, 7.976], [2.52, 4.354, 7.987], [1.261, 6.539, 7.985], [3.77, 0.723, 8.471], [3.778, 5.089, 8.482], [2.53, 7.262, 8.459], [2.513, 2.894, 8.494], [1.256, 0.732, 8.487], [-0.005, 2.914, 8.48], [1.266, 5.083, 8.498], [0.001, 7.285, 8.469], [1.231, 0.72, 9.872], [5.012, 2.91, 9.857], [2.574, 7.211, 9.866], [2.517, 2.921, 9.882], [0.011, 7.3, 9.843], [3.712, 0.726, 9.914], [3.797, 5.064, 9.94], [1.258, 5.058, 9.969], [2.204, 1.627, 10.845], [3.852, 7.968, 10.796], [5.038, 4.157, 10.944], [2.545, 5.494, 11.16], [1.891, 7.45, 12.425], [0.542, 2.303, 12.547], [4.381, 6.834, 12.764], [3.668, 4.138, 12.848], [3.081, 1.083, 12.871], [1.157, 4.878, 13.029], [0.588, 8.91, 14.07], [2.61, 6.69, 14.842], [1.886, 2.618, 14.739], [5.038, 6.393, 14.996], [4.341, 2.151, 14.908], [1.882, 8.728, 16.069], [2.479, 4.535, 15.938], [4.198, 8.587, 16.294], [5.109, 4.24, 16.146], [1.026, 6.676, 17.111], [3.339, 2.356, 17.094], [3.53, 6.08, 17.414], [0.848, 1.733, 17.329], [2.488, 8.503, 18.575], [1.765, 4.177, 18.469], [4.962, 8.336, 18.611], [4.438, 3.987, 18.529], [1.824, 1.909, 19.532], [2.495, 6.313, 19.602], [4.364, 1.648, 19.613], [5.093, 6.179, 19.644]]}}, {"contact_face": "(011)", "contact_strains_percent": [0.9, -4.7], "area_angstrom2": 43.9, "formula": "C144Ir28O16Si16", "electron_barrier_eV": 4.08, "hole_barrier_eV": 1.21, "interface_energy_J_per_m2": -2.78, "k_mesh": [6, 4, 1], "largest_force_eV_per_angstrom": 0.279, "relaxation_settled": true, "thickest_mixed_layer_angstrom": 0.0, "contact_atoms": 44, "contact_atoms_over_3.6_angstrom_from_the_semiconductors": 36, "structure_from_the_learned_potential": {"lattice_angstrom": [[5.035, 0.0, 0.0], [0.0, 8.722, 0.0], [-1.257, 1.117, 35.013]], "species": ["Ir", "Ir", "Ir", "Ir", "Ir", "Ir", "Si", "Si", "Ir", "Ir", "Si", "Si", "O", "O", "O", "O", "O", "O", "O", "O", "C", "C", "C", "C", "C", "C", "C", "C", "C", "C", "C", "C", "C", "C", "C", "C", "C", "C", "C", "C", "C", "C", "C", "C", "C", "C", "C", "C", "C", "C", "C", "C", "C", "C", "C", "C", "C", "C", "C", "C", "C", "C", "C", "C", "C", "C", "C", "C", "C", "C", "C", "C", "C", "C", "C", "C", "C", "C", "C", "C", "C", "C", "C", "C", "C", "C", "C", "C", "C", "C", "C", "C", "C", "C", "C", "C", "C", "C", "C", "C", "C", "C", "C", "C", "C", "C", "C", "C", "C", "C", "C", "C", "C", "C", "C", "C", "C", "C", "C", "C", "C", "C", "C", "C", "C", "C", "C", "C", "C", "C", "C", "C", "C", "C", "C", "C", "C", "C", "C", "C", "C", "C", "C", "C", "C", "C", "C", "C", "C", "C", "C", "C", "C", "C", "C", "C", "C", "C", "C", "C", "C", "C", "C", "C", "O", "O", "O", "O", "O", "O", "O", "O", "Si", "Si", "Ir", "Ir", "Si", "Si", "Ir", "Ir", "Ir", "Ir", "Ir", "Ir", "Ir", "Ir", "Si", "Si", "Si", "Si", "Ir", "Ir", "Ir", "Ir", "Ir", "Ir", "Ir", "Ir", "Si", "Si", "Si", "Si", "Ir", "Ir"], "cartesian_positions_angstrom": [[2.646, 3.485, -14.006], [4.907, 7.845, -14.012], [2.419, 8.416, -13.71], [0.097, 4.058, -13.705], [3.294, 5.939, -12.813], [4.252, 1.578, -12.81], [0.879, 6.159, -12.651], [1.635, 1.792, -12.656], [1.59, 4.139, -11.536], [0.921, 8.498, -11.536], [3.701, 6.462, -10.65], [3.85, 2.104, -10.645], [2.566, 2.909, -9.924], [4.981, 7.272, -9.927], [1.234, 5.184, -9.892], [1.292, 0.817, -9.893], [2.51, 7.288, -9.887], [0.015, 2.924, -9.883], [3.786, 5.063, -9.832], [3.768, 0.705, -9.828], [1.265, 5.075, -8.527], [1.251, 0.715, -8.528], [2.526, 2.908, -8.484], [-0.01, 7.27, -8.488], [2.514, 7.27, -8.481], [0.005, 2.906, -8.476], [3.78, 5.09, -8.449], [3.772, 0.728, -8.446], [1.251, 7.99, -7.992], [1.264, 3.631, -7.991], [2.51, 1.45, -7.96], [0.006, 5.813, -7.961], [3.781, 3.635, -7.949], [-0.001, 1.45, -7.952], [2.517, 5.815, -7.95], [3.773, 7.996, -7.949], [1.253, 7.997, -6.437], [1.264, 3.634, -6.434], [3.778, 7.992, -6.418], [2.51, 1.458, -6.423], [3.776, 3.631, -6.416], [0.006, 1.457, -6.423], [2.512, 5.815, -6.418], [0.006, 5.816, -6.425], [2.515, -0.0, -5.91], [3.777, 6.54, -5.904], [2.516, 4.36, -5.907], [1.256, 6.548, -5.904], [0.004, 4.359, -5.912], [5.036, 8.725, -5.908], [1.259, 2.184, -5.904], [3.778, 2.178, -5.904], [5.038, 4.361, -4.368], [1.259, 2.184, -4.367], [2.514, -0.002, -4.366], [3.777, 6.539, -4.368], [2.516, 4.359, -4.367], [5.036, 8.721, -4.366], [1.261, 6.543, -4.364], [3.778, 2.178, -4.366], [3.776, 5.088, -3.852], [1.26, 5.088, -3.849], [-0.001, 7.266, -3.852], [3.774, 0.724, -3.853], [2.521, 7.267, -3.851], [1.259, 0.729, -3.853], [0.002, 2.908, -3.85], [2.519, 2.906, -3.85], [3.777, 5.088, -2.313], [1.259, 5.088, -2.313], [0.0, 7.268, -2.313], [3.777, 0.727, -2.313], [2.518, 7.268, -2.313], [1.259, 0.727, -2.313], [0.0, 2.907, -2.313], [2.518, 2.907, -2.313], [0.0, 5.814, -1.799], [2.518, 5.814, -1.799], [1.259, 7.995, -1.799], [0.0, 1.454, -1.799], [3.777, 7.995, -1.799], [2.518, 1.454, -1.799], [1.259, 3.634, -1.799], [3.777, 3.634, -1.799], [0.0, 5.814, -0.257], [2.518, 5.814, -0.257], [1.259, 7.995, -0.257], [0.0, 1.454, -0.257], [3.777, 7.995, -0.257], [2.518, 1.454, -0.257], [1.259, 3.634, -0.257], [3.777, 3.634, -0.257], [1.259, 6.541, 0.257], [3.777, 6.541, 0.257], [2.518, 8.722, 0.257], [1.259, 2.18, 0.257], [0.0, 0.0, 0.257], [3.777, 2.18, 0.257], [2.518, 4.361, 0.257], [0.0, 4.361, 0.257], [1.259, 6.541, 1.799], [3.777, 6.541, 1.799], [2.518, 8.722, 1.799], [1.259, 2.18, 1.799], [0.0, 0.0, 1.799], [3.777, 2.18, 1.799], [2.518, 4.361, 1.799], [0.0, 4.361, 1.799], [2.518, 7.268, 2.313], [0.0, 7.268, 2.313], [3.777, 0.727, 2.313], [2.518, 2.907, 2.313], [1.259, 0.727, 2.313], [0.0, 2.907, 2.313], [3.777, 5.088, 2.313], [1.259, 5.088, 2.313], [2.517, 7.268, 3.852], [-0.001, 7.27, 3.852], [3.776, 0.732, 3.85], [2.515, 2.91, 3.852], [1.256, 0.733, 3.851], [-0.004, 2.911, 3.853], [3.774, 5.088, 3.851], [1.257, 5.089, 3.85], [2.516, 1.454, 4.36], [3.775, 8.0, 4.36], [1.257, 3.636, 4.366], [1.26, 8.0, 4.362], [-0.003, 1.458, 4.364], [2.516, 5.812, 4.36], [3.772, 3.636, 4.366], [-0.002, 5.815, 4.36], [1.256, 3.639, 5.907], [2.517, 1.454, 5.899], [3.775, 7.998, 5.899], [1.26, 7.997, 5.905], [-0.002, 1.457, 5.901], [-0.002, 5.819, 5.897], [2.514, 5.817, 5.899], [3.771, 3.638, 5.908], [1.262, 6.54, 6.417], [5.034, 8.726, 6.412], [1.261, 2.182, 6.413], [5.031, 4.369, 6.416], [3.772, 6.544, 6.412], [2.512, 4.366, 6.43], [3.769, 2.18, 6.416], [2.521, 8.724, 6.424], [0.002, 8.726, 7.943], [1.262, 6.546, 7.952], [1.256, 2.186, 7.943], [-0.008, 4.362, 7.946], [3.772, 6.548, 7.943], [3.768, 2.184, 7.951], [2.51, 4.368, 7.987], [2.52, 8.731, 7.981], [0.003, 7.271, 8.436], [5.028, 2.908, 8.438], [3.771, 5.093, 8.469], [1.261, 0.732, 8.471], [1.247, 5.089, 8.476], [3.782, 0.729, 8.479], [2.52, 7.285, 8.514], [2.51, 2.92, 8.515], [0.007, 7.289, 9.82], [5.027, 2.932, 9.821], [3.762, 5.072, 9.877], [1.274, 0.715, 9.878], [2.486, 7.183, 9.879], [2.546, 2.817, 9.88], [1.212, 5.088, 9.918], [3.82, 0.732, 9.922], [0.073, 1.533, 10.639], [4.962, 5.891, 10.638], [2.858, 8.191, 11.537], [2.178, 3.832, 11.539], [2.901, 1.817, 12.651], [2.146, 6.174, 12.651], [0.479, 2.035, 12.806], [4.562, 6.396, 12.807], [1.361, 8.275, 13.702], [3.683, 3.918, 13.704], [3.91, 8.848, 14.006], [1.135, 4.488, 14.009], [2.93, 6.395, 15.095], [2.114, 2.03, 15.093], [0.309, 6.613, 15.158], [4.734, 2.254, 15.158], [2.821, 8.674, 16.21], [2.22, 4.313, 16.212], [0.452, 8.842, 16.336], [4.589, 4.482, 16.337], [1.331, 6.383, 17.344], [3.709, 2.022, 17.344], [1.192, 2.702, 17.665], [3.849, 7.064, 17.665], [2.968, 4.604, 18.679], [2.069, 8.962, 18.678], [0.306, 4.769, 18.801], [4.734, 9.13, 18.798], [2.821, 6.829, 19.85], [2.217, 2.467, 19.849], [0.408, 7.051, 19.916], [4.63, 2.694, 19.918]]}, "structure_relaxed_in_r2scan": {"lattice_angstrom": [[5.035, 0.0, 0.0], [0.0, 8.722, 0.0], [-1.256, 1.088, 35.008]], "species": ["Ir", "Ir", "Ir", "Ir", "Ir", "Ir", "Si", "Si", "Ir", "Ir", "Si", "Si", "O", "O", "O", "O", "O", "O", "O", "O", "C", "C", "C", "C", "C", "C", "C", "C", "C", "C", "C", "C", "C", "C", "C", "C", "C", "C", "C", "C", "C", "C", "C", "C", "C", "C", "C", "C", "C", "C", "C", "C", "C", "C", "C", "C", "C", "C", "C", "C", "C", "C", "C", "C", "C", "C", "C", "C", "C", "C", "C", "C", "C", "C", "C", "C", "C", "C", "C", "C", "C", "C", "C", "C", "C", "C", "C", "C", "C", "C", "C", "C", "C", "C", "C", "C", "C", "C", "C", "C", "C", "C", "C", "C", "C", "C", "C", "C", "C", "C", "C", "C", "C", "C", "C", "C", "C", "C", "C", "C", "C", "C", "C", "C", "C", "C", "C", "C", "C", "C", "C", "C", "C", "C", "C", "C", "C", "C", "C", "C", "C", "C", "C", "C", "C", "C", "C", "C", "C", "C", "C", "C", "C", "C", "C", "C", "C", "C", "C", "C", "C", "C", "C", "C", "O", "O", "O", "O", "O", "O", "O", "O", "Si", "Si", "Ir", "Ir", "Si", "Si", "Ir", "Ir", "Ir", "Ir", "Ir", "Ir", "Ir", "Ir", "Si", "Si", "Si", "Si", "Ir", "Ir", "Ir", "Ir", "Ir", "Ir", "Ir", "Ir", "Si", "Si", "Si", "Si", "Ir", "Ir"], "cartesian_positions_angstrom": [[2.642, 3.492, -13.997], [4.914, 7.853, -13.998], [2.42, 8.423, -13.716], [0.099, 4.063, -13.716], [3.293, 5.968, -12.815], [4.262, 1.607, -12.815], [0.87, 6.154, -12.666], [1.649, 1.792, -12.666], [1.578, 4.133, -11.524], [0.942, 8.493, -11.521], [3.679, 6.464, -10.65], [3.872, 2.102, -10.651], [2.58, 2.904, -9.933], [4.972, 7.265, -9.933], [1.232, 5.167, -9.888], [1.292, 0.809, -9.886], [2.479, 7.292, -9.884], [0.035, 2.935, -9.89], [3.769, 5.072, -9.822], [3.784, 0.712, -9.821], [1.266, 5.076, -8.521], [1.25, 0.715, -8.518], [2.526, 2.901, -8.493], [-0.006, 7.268, -8.493], [2.507, 7.263, -8.474], [0.014, 2.909, -8.481], [3.781, 5.088, -8.443], [3.776, 0.727, -8.442], [1.253, 7.99, -7.988], [1.27, 3.629, -7.992], [2.512, 1.449, -7.962], [0.007, 5.813, -7.968], [3.781, 3.631, -7.963], [0.003, 1.455, -7.95], [2.516, 5.806, -7.952], [3.772, 7.992, -7.959], [1.255, 7.995, -6.43], [1.265, 3.635, -6.434], [3.778, 7.988, -6.421], [2.51, 1.457, -6.422], [3.779, 3.628, -6.425], [0.006, 1.456, -6.419], [2.512, 5.815, -6.421], [0.008, 5.817, -6.429], [2.519, -0.0, -5.918], [3.778, 6.535, -5.907], [2.521, 4.36, -5.912], [1.258, 6.543, -5.908], [0.002, 4.362, -5.916], [5.034, 8.723, -5.911], [1.259, 2.184, -5.906], [3.777, 2.177, -5.907], [5.041, 4.36, -4.37], [1.26, 2.184, -4.367], [2.512, -0.001, -4.374], [3.776, 6.544, -4.367], [2.519, 4.359, -4.369], [5.035, 8.718, -4.369], [1.26, 6.547, -4.37], [3.777, 2.18, -4.368], [3.779, 5.09, -3.856], [1.263, 5.092, -3.855], [0.001, 7.265, -3.853], [3.774, 0.726, -3.856], [2.517, 7.27, -3.853], [1.257, 0.729, -3.855], [0.0, 2.905, -3.854], [2.519, 2.906, -3.853], [3.777, 5.088, -2.313], [1.259, 5.088, -2.313], [0.0, 7.268, -2.313], [3.777, 0.727, -2.313], [2.518, 7.268, -2.313], [1.259, 0.727, -2.313], [0.0, 2.907, -2.313], [2.518, 2.907, -2.313], [0.0, 5.814, -1.799], [2.518, 5.814, -1.799], [1.259, 7.995, -1.799], [0.0, 1.454, -1.799], [3.777, 7.995, -1.799], [2.518, 1.454, -1.799], [1.259, 3.634, -1.799], [3.777, 3.634, -1.799], [0.0, 5.814, -0.257], [2.518, 5.814, -0.257], [1.259, 7.995, -0.257], [0.0, 1.454, -0.257], [3.777, 7.995, -0.257], [2.518, 1.454, -0.257], [1.259, 3.634, -0.257], [3.777, 3.634, -0.257], [1.259, 6.541, 0.257], [3.777, 6.541, 0.257], [2.518, 8.722, 0.257], [1.259, 2.18, 0.257], [0.0, 0.0, 0.257], [3.777, 2.18, 0.257], [2.518, 4.361, 0.257], [0.0, 4.361, 0.257], [1.259, 6.541, 1.799], [3.777, 6.541, 1.799], [2.518, 8.722, 1.799], [1.259, 2.18, 1.799], [0.0, 0.0, 1.799], [3.777, 2.18, 1.799], [2.518, 4.361, 1.799], [0.0, 4.361, 1.799], [2.518, 7.268, 2.313], [0.0, 7.268, 2.313], [3.777, 0.727, 2.313], [2.518, 2.907, 2.313], [1.259, 0.727, 2.313], [0.0, 2.907, 2.313], [3.777, 5.088, 2.313], [1.259, 5.088, 2.313], [2.522, 7.271, 3.854], [0.002, 7.272, 3.854], [3.775, 0.731, 3.853], [2.513, 2.904, 3.853], [1.26, 0.726, 3.856], [-0.006, 2.904, 3.854], [3.774, 5.09, 3.856], [1.258, 5.088, 3.854], [2.518, 1.452, 4.371], [3.779, 8.0, 4.37], [1.254, 3.632, 4.363], [1.264, 7.994, 4.374], [-0.001, 1.452, 4.367], [2.514, 5.816, 4.365], [3.77, 3.634, 4.366], [0.0, 5.818, 4.365], [1.262, 3.634, 5.904], [2.521, 1.452, 5.91], [3.772, 7.996, 5.912], [1.263, 7.99, 5.919], [0.0, 1.454, 5.908], [-0.002, 5.813, 5.906], [2.519, 5.811, 5.904], [3.772, 3.639, 5.91], [1.266, 6.532, 6.426], [5.037, 8.722, 6.419], [1.265, 2.181, 6.419], [5.037, 4.359, 6.418], [3.77, 6.541, 6.422], [2.511, 4.361, 6.434], [3.771, 2.183, 6.423], [2.519, 8.724, 6.438], [0.006, 8.719, 7.956], [1.263, 6.537, 7.968], [1.26, 2.177, 7.951], [-0.006, 4.355, 7.956], [3.777, 6.542, 7.955], [3.773, 2.18, 7.965], [2.509, 4.361, 7.989], [2.529, 8.726, 7.993], [0.005, 7.266, 8.451], [5.034, 2.903, 8.45], [3.765, 5.083, 8.476], [1.271, 0.721, 8.477], [1.249, 5.08, 8.492], [3.789, 0.725, 8.494], [2.524, 7.277, 8.517], [2.509, 2.914, 8.521], [-0.003, 7.284, 9.83], [5.046, 2.923, 9.829], [3.746, 5.061, 9.886], [1.293, 0.699, 9.887], [2.484, 7.176, 9.884], [2.549, 2.809, 9.888], [1.194, 5.088, 9.932], [3.84, 0.73, 9.935], [0.097, 1.529, 10.654], [4.942, 5.89, 10.654], [2.842, 8.206, 11.522], [2.199, 3.846, 11.522], [2.911, 1.83, 12.666], [2.132, 6.19, 12.666], [0.487, 2.017, 12.817], [4.555, 6.378, 12.818], [1.362, 8.283, 13.716], [3.681, 3.923, 13.716], [3.903, 8.853, 13.998], [1.139, 4.492, 13.998], [2.949, 6.42, 15.1], [2.094, 2.06, 15.1], [0.312, 6.608, 15.17], [4.73, 2.248, 15.169], [2.816, 8.672, 16.19], [2.227, 4.311, 16.19], [0.463, 8.833, 16.332], [4.58, 4.472, 16.333], [1.353, 6.363, 17.342], [3.69, 2.002, 17.342], [1.173, 2.71, 17.666], [3.871, 7.07, 17.666], [2.981, 4.6, 18.676], [2.063, 8.96, 18.676], [0.298, 4.761, 18.818], [4.746, 9.122, 18.818], [2.831, 6.826, 19.839], [2.213, 2.465, 19.839], [0.432, 7.012, 19.908], [4.612, 2.651, 19.908]]}}], "notes_on_the_results": {"notes": ["the search could add or remove atoms at the chemical potentials given, as if from a reservoir, and the interface energy includes what that gained; had the two crystals been their only source, with pure elements left over, the same cells would give −2.54 J/m², or less if those elements reacted in turn"]}, "run_times": ["structure search with the learned potential PET-MAD, 2 runs (202 to 204 atoms): 1,325 to 1,969 s each on 16 vCPUs (AMD EPYC).", "r²SCAN relaxation in our DFT code, 2 runs (202 to 204 atoms): 360 to 1,902 s each on 16 vCPUs (Intel Xeon).", "r²SCAN single point in our DFT code, 2 runs (202 to 204 atoms): 1,095 to 1,942 s each on 16 vCPUs (Intel Xeon)."]}